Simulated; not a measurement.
{"formula": "SrAgIn", "space_group": "Pnma", "property": "Bader charges", "method": {"name": "r²SCAN, with Bader's analysis of the density", "program": "our DFT code", "known_error": "In our tests on over 100 crystals, our DFT code's and VASP's mean charges of an element differed by 0.01 e in the median, and by about 0.3 e at most, in perchlorates, where our DFT code's match a calculation with all the electrons."}, "notes": ["A Bader charge is not an oxidation state: in a salt it's usually smaller, and in an alloy it also counts how the atoms share the space.", "Our own script averages the atoms' charges, and gives any maximum of the density on a bond between two like atoms of a non-metal or metalloid to those atoms.", "Electrons between the atoms, as in an electride, count as an atom's unless the density has a maximum there."], "structure": {"cell": {"a": 7.771, "b": 4.846, "c": 8.647}, "sites": [["Sr", "4c", 0.0268, 0.25, 0.1847], ["Ag", "4c", 0.2851, 0.25, 0.882], ["In", "4c", 0.1545, 0.25, 0.564]], "relaxed_in": "r²SCAN", "starting_structure": "a calculated one from the Open Quantum Materials Database"}, "values": {"mean_charges_e": {"Sr": 1.34, "Ag": -0.94, "In": -0.41}, "mean_basin_volumes_Å3": {"Sr": 20.9, "Ag": 29.8, "In": 30.7}}, "ground_state": {"method": "r²SCAN", "program": "our DFT code", "energy_above_hull_meV_per_atom": 16, "magnetic_order": "none"}, "notes_on_the_results": {"notes": ["The remaining notes are on the crystal's structure and ground state.", "The crystal lies 16 meV per atom above another structure of this formula, one from OQMD in space group Imm2."]}, "run_times": {"this_property": ["Our DFT code, r²SCAN single point with Bader charges (12 atoms, 280 k-points): 16 s on 16 vCPUs (Intel Xeon)."]}}